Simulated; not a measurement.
{"formula": "Mg4Te3S", "space_group": "Pmn2_1", "property": "doping limits", "method": {"name": "r²SCAN+rVV10 supercells of the charged native defects, at one k-point, corrected for their size, and set against HSE06's band edges", "program": "VASP 6.6.1, with our DFT code for the band edges and the permittivity, and pydefect 0.10.1 for the correction", "known_error": "Where two crystals' limits differed by 0.75 eV or more, the one with the lower value had reached the higher measured carrier density in 26 of 26 p-type pairs, mostly against three oxides, and 36 of 47 n-type ones, and in wide gaps the limits can be too hopeful by 0.7 eV or more."}, "notes": ["The limits are from vacancies of Mg, Te and S; interstitial Mg, Te and S; the antisites S on Mg, Te on Mg, Mg on S and Mg on Te. Net charges are in brackets, with any spin. With its electrons paired, each is taken at its usual charges, or, if it has none, at growing charges of both signs, up to one that is too great for it, and beyond 4 only as far as its ions' full charges lead. Unpaired electrons are tried where one of those states has a level for them. A listed state needn't be the defect's stable one anywhere in the gap, and at a high charge may include carriers that the host traps beside it. The supercell has 48 atoms, and its images lie 10.5 Å apart. There, at one mean-value k-point, away from Γ, VASP relaxed 92 defect structures with PBEsol, and then, with r²SCAN+rVV10, each defect's best at each charge that it held. A relaxation stops, often at its first step in the second functional, once it is predicted to gain under 4 meV more in the first or 8 meV in the second, and that gain is counted. One that runs out of steps may have up to 50 meV left. The size correction (after Kumagai and Oba) uses a static permittivity of 7.1 to 7.6 by axis.", "A limit is the Fermi level at which the first of these native defects costs nothing, and says nothing of whether a dopant dissolves or is shallow.", "The remaining notes are on the crystal's structure and ground state.", "The gap in r²SCAN+rVV10 is typically 20 to 30% too narrow, by our tests.", "With spin–orbit coupling a gap in r²SCAN+rVV10 is usually too narrow, so it needn't be nearer the real one than the gap without."], "caution": "Some of these results are doubtful; see the notes after them.", "values": {"host_band_gap_eV": 3.34, "p_type_limit_above_valence_band_eV": null, "n_type_limit_below_conduction_band_eV": -0.18, "growth_for_these_limits": "the best for each doping"}, "structure": {"cell": {"a": 8.837, "b": 7.648, "c": 7.172}, "sites": [["Mg", "2a", 0, 0.1335, 0], ["Mg", "2a", 0, 0.8259, 0.4546], ["Mg", "4b", 0.2308, 0.6783, 0.0009], ["Te", "2a", 0, 0.1581, 0.6114], ["Te", "4b", 0.2481, 0.3301, 0.1127], ["S", "2a", 0, 0.8285, 0.1112]], "relaxed_in": "r²SCAN+rVV10", "starting_structure": "a calculated one from the Alexandria database"}, "ground_state": {"method": "r²SCAN+rVV10", "program": "our DFT code", "energy_above_hull_meV_per_atom": 28, "magnetic_order": "none"}, "notes_on_the_results": {"notes": ["Aligned by the mean electrostatic potential, HSE06's valence-band top lies 0.30 eV below r²SCAN+rVV10's, and its conduction-band bottom 0.01 eV below r²SCAN+rVV10's, whose gap is 3.05 eV with the supercell's settings. These values leave out spin–orbit coupling, which narrows the ground state's gap by 0.18 eV. The chemical potentials are bounded by the crystal's competing phases, calculated in our DFT code with r²SCAN+rVV10 at 0 K. Any lower form of its own formula is ignored. These energies put the crystal 28 meV per atom above its competing phases of other formulas, which is within the functional's error, so it is taken as level with them, which narrows the chemical potentials' range or fixes them.", "p-type limit: not settled, since the whole cell rearranged around one form of Mg on Te (4+), which might pin first. The structures that did settle put it at 0.35 eV or more, counted from the valence-band top into the gap. With the Fermi level at that value, interstitial Mg (2+) costs nothing. This is with chemical potentials, counted from the elements at 0 K, of −1.97 eV for Mg, −0.09 eV for Te and −1.43 eV for S, in equilibrium with solid MgS from the Materials Project, solid MgTe from the Materials Project and solid MgTe₂ from the Materials Project.", "In that growth, with the Fermi level at the valence-band top, the formation energies, in the order in which the donors would pin it, are −0.69 eV for interstitial Mg (2+), 0.17 eV for the Te vacancy (2+), 0.33 eV for Te on Mg (2+), 1.07 eV for Mg on Te (4+), 0.62 eV for the S vacancy (2+), 1.52 eV for Mg on S (3+, spin 1/2), 1.95 eV for Mg on Te (3+, spin 1/2), 0.85 eV for Te on Mg (+, spin 1/2), 2.88 eV for S on Mg (3+, spin 1/2), 3.86 eV for S on Mg (4+), 2.04 eV for Mg on S (2+), 2.50 eV for S on Mg (2+), 2.57 eV for Mg on Te (2+), 1.51 eV for interstitial Mg (+, spin 1/2), 2.01 eV for the S vacancy (+, spin 1/2), 2.76 eV for S on Mg (+, spin 1/2), 4.41 eV for Mg on S (+, spin 1/2) and 4.62 eV for Mg on Te (+, spin 1/2). Where a defect costs more at a greater charge, by these energies it never takes that charge with the Fermi level in the gap. For Te on Mg (4+) and Mg on S (4+) there is only a rough estimate from PBEsol, by which each would pin the Fermi level later. Interstitial Mg (2+) has 5 Te at 2.88 to 3.09 Å, 3 Mg at 3.17 to 3.20 Å and 1 S at 3.26 Å.", "n-type limit: −0.18 eV, counted from the conduction-band bottom into the gap, and so inside the band. Only with the Fermi level there would the Mg vacancy (2−) cost nothing. In a gap this wide, the error in that edge leaves it open whether n-type doping is hindered. This is with chemical potentials, counted from the elements at 0 K, of 0.00 eV for Mg, −2.06 eV for Te and −3.40 eV for S, in equilibrium with elemental Mg, solid MgS from the Materials Project and solid MgTe from the Materials Project.", "In that growth, with the Fermi level at the conduction-band bottom, the formation energies, in the order in which the acceptors would pin it, are 0.36 eV for the Mg vacancy (2−), 1.41 eV for interstitial S (2−), 1.42 eV for the S vacancy (2−), 1.74 eV for the Te vacancy (2−), 0.97 eV for the S vacancy (−, spin 1/2), 4.43 eV for Mg on Te (4−), 5.60 eV for Mg on Te (5−, spin 1/2), 2.30 eV for interstitial Te (2−), 3.51 eV for Mg on Te (3−, spin 1/2), 4.86 eV for Mg on S (4−), 3.97 eV for Mg on S (3−, spin 1/2), 4.33 eV for S on Mg (3−, spin 1/2), 2.90 eV for Mg on Te (2−), 1.52 eV for the Te vacancy (−, spin 1/2), 3.14 eV for Mg on S (2−), 4.11 eV for S on Mg (2−), 2.23 eV for the Mg vacancy (−, spin 1/2), 2.80 eV for Mg on Te (−, spin 1/2), 2.81 eV for Mg on S (−, spin 1/2), 3.00 eV for interstitial S (−, spin 1/2), 3.30 eV for interstitial Te (−, spin 1/2) and 5.69 eV for S on Mg (−, spin 1/2). Where a defect costs more at a greater charge, by these energies it never takes that charge with the Fermi level in the gap. For S on Mg (4−) and a lower form of Mg on S (4−) there is only a rough estimate from PBEsol, by which each would pin the Fermi level later. Around the Mg vacancy (2−), its nearest S (at first 2.47 Å away) moves about 0.05 Å outwards, and its 3 nearest Te (at first 2.79 Å away) move about 0.1 Å inwards.", "HSE06 often falls short in a gap this wide. DD-RSH-CAM, a hybrid whose exact exchange follows the crystal's screening in r²SCAN, puts the band edges 4.0 eV apart, by our DFT code and without spin–orbit coupling. With its edges in place of HSE06's, the same defects would give an n-type limit of 0.14 eV. In our tests on four oxides and nitrides, published n-type limits lay within about 0.2 eV of DD-RSH-CAM's, and three p-type ones between the two hybrids'.", "The remaining notes are on the crystal's structure and ground state.", "Learned potentials relaxed some other structures of this formula and put them higher, and DFT didn't calculate them, so one may still be lower."]}, "run_times": {"this_property": ["Our DFT code, r²SCAN single point, 2 runs (16 atoms): 15 s (24 k-points) and 38 s (96 k-points) on 4 vCPUs (AMD EPYC).", "Our DFT code, r²SCAN single point with band energies (16 atoms, 24 k-points, bands at 57 k-points): 16 s on 16 vCPUs (AMD EPYC).", "Our DFT code, r²SCAN single point with band energies, 2 runs (16 atoms): 25 s (24 k-points, bands at 11 k-points) and 28 s (54 k-points, bands at 4 k-points) on 4 vCPUs (AMD EPYC).", "Our DFT code, HSE06 single point with band energies (16 atoms, 3×3×3 k-mesh, bands at 3 k-points): 2.4 min on 16 vCPUs (AMD EPYC).", "Our DFT code, r²SCAN DFPT Γ-point phonons, permittivity and Born charges with their ground state (16 atoms, 24 k-points, further k-points of its own for the field's response): 1.7 min on 16 vCPUs (AMD EPYC).", "pydefect, finite-size charge corrections, 132 runs: 2 to 3 s each on 4 vCPUs, summing to 4.8 min.", "Our DFT code, r²SCAN DFPT permittivity and Born charges with their ground state (16 atoms, 24 k-points, further k-points of its own for the field's response): 40 s on 16 vCPUs (AMD EPYC).", "Our DFT code, RPA@r²SCAN dielectric matrix at one q-point with its ground state (16 atoms, 2 k-points, 2,022 empty bands, 150 eV screening cutoff): 2.1 min on 16 vCPUs (AMD EPYC).", "Our DFT code, DD-RSH-CAM single point (16 atoms, 3×3×3 k-mesh): 2.4 min on 16 vCPUs (AMD EPYC).", "Our DFT code, DD-RSH-CAM's screened stand-in single point with band energies (16 atoms, 3×3×3 k-mesh, bands at 3 k-points): 4.2 min on 16 vCPUs (AMD EPYC).", "Its runs, timed or not, include those on the perfect crystal, and any on an element, but not those behind its hull of competing phases."]}}